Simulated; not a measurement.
{"formula": "Ge3N4", "space_group": "P31c", "property": "point defect", "of": {"defect": "P on N's site", "site": ["N", "6c", 0.0032, 0.6835, 0.0428]}, "method": {"name": "HSE06 supercell at one k-point, with the atoms held where r²SCAN left them after a search in PBEsol, and corrected for its size", "program": "VASP 6.6.1, with our DFT code for the band gap and the permittivities, and pydefect 0.10.1 for the correction", "known_error": "This sort of defect wasn't checked systematically, but donors' levels deeper than 0.1 eV were 0.3 eV from measured ones on average, and anion vacancies' 0.5 eV."}, "notes": ["An electron that might trap itself beside it wasn't sought. Only the nearest neighbours are listed, so longer bonds may be left out.", "The remaining notes are on the crystal's structure and ground state.", "The gap in r²SCAN is typically 20 to 30% too narrow, by our tests."], "caution": "Some of these results are doubtful; see the notes after them.", "structure": {"cell": {"a": 8.215, "c": 5.94}, "sites": [["Ge", "6c", 0.0823, 0.5115, 0], ["Ge", "6c", 0.0859, 0.8326, 0.2963], ["N", "2a", 0, 0, 0.2972], ["N", "2b", "1/3", "2/3", 0.9391], ["N", "6c", 0.0032, 0.6835, 0.0428], ["N", "6c", 0.0447, 0.3884, 0.2722]], "relaxed_in": "r²SCAN", "starting_structure": "a calculated one from the Materials Project"}, "values": {"host_band_gap_eV": 3.8, "stable_charges": [2, 0], "transition_levels": [{"charges": "+2/0", "above_valence_band_eV": 0.72, "below_conduction_band_eV": 3.08}]}, "ground_state": {"method": "r²SCAN", "program": "our DFT code", "energy_above_hull_meV_per_atom": 0, "magnetic_order": "none"}, "notes_on_the_results": {"notes": ["Charges from +2 to −2 were calculated, in a supercell of 84 atoms whose images lie 10.1 Å apart. There, at one mean-value k-point, away from Γ, VASP relaxed 19 defect structures with PBEsol, and then, with r²SCAN, the best at each charge that the defect held. A relaxation stops, often at its first step in the second functional, once it is predicted to gain under 4 meV more in the first or 8 meV in the second, and that gain is counted. One that runs out of steps may have up to 50 meV left. The size correction (after Kumagai and Oba) uses a static permittivity of 9.1 to 9.2 by axis. Of three sites it is on the one that is lowest at a charge of 0, by 0.48 and 1.04 eV in PBEsol. Its other charges were started only there, and on another site its levels may differ. Of the four sites that N has, only three were calculated.", "VASP then ran HSE06 on four of the defect's structures and on the perfect cell, with the atoms held. Those are the states that were stable in r²SCAN or might become so, and the hybrid hasn't tested any other charge. The valence-band top is the perfect cell's highest level, moved by r²SCAN's step from its k-point to the true top, and the gap of 3.8 eV is HSE06's by our DFT code.", "As the Fermi level rises through the gap, the defect's charge goes from +2 to 0. (+2/0) lies 0.72 eV above the valence-band top and 3.08 eV below the conduction-band bottom. It takes more than one electron at once (negative U), and there the charge +1 lies 0.22 eV higher. No negative state was found to be stable in the gap.", "Counting from the valence-band top, the study from r²SCAN's energies, in the same gap, has (+2/0) at 0.67 eV.", "At a charge of 0, it has 3 Ge at 2.18 to 2.24 Å, where N had 3 Ge at 1.84 Å, and lies 0.8 Å off the site. At a charge of +2, it has 1 N at 1.88 Å and 2 Ge at 2.25 to 2.29 Å, where N had 3 Ge at 1.84 Å (of which 1 Ge is now 3.05 Å away), and lies 1.1 Å off the site.", "HSE06 often makes so wide a gap too narrow, by a few tenths of an eV or, in the widest, by over 2 eV, so levels may lie further from one edge or both than is given, and one just inside the true gap may be missed."]}, "run_times": {"this_property": ["Our DFT code, r²SCAN single point (28 atoms, 36 k-points): 20 s on 4 vCPUs (AMD EPYC).", "Our DFT code, HSE06 single point with band energies (28 atoms, 36 k-points, bands at 1 k-point): 1.8 min on 16 vCPUs (AMD EPYC).", "Our DFT code, r²SCAN single point with band energies (28 atoms, 80 k-points, bands at 4 k-points): 23 s on 4 vCPUs (AMD EPYC).", "Our DFT code, r²SCAN DFPT Γ-point phonons, permittivity and Born charges with their ground state (28 atoms, 80 k-points, further k-points of its own for the field's response): 2.8 min on 16 vCPUs (AMD EPYC).", "pydefect, finite-size charge corrections, 22 runs: 2 to 5 s each on 4 vCPUs (AMD EPYC), summing to 57 s.", "Its runs, timed or not, include those on the perfect crystal, and the semilocal search for the defect's structures."]}}